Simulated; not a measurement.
{"material": "amorphous Zr₀.₈Dy₀.₂O₁.₉ on InGaAs₂", "family": "amorphous insulators on silicon, germanium and other cubic channels", "design": {"channel": "InGaAs2", "host": "Zr", "guest": "Dy", "share": 0.2, "nitrogen": 0}, "what": "one cell of amorphous Zr₀.₈Dy₀.₂O₁.₉", "formula": "Dy6Zr24O57", "method": "Quenched from the melt with the learned potential PET-MAD, which also gave the vibrations, and relaxed with its cell in r²SCAN (our DFT code). The gap with vibrations is from one snapshot, so its difference from the gap at rest is noisy. A gap is at Γ. It passes over one filled level for every 20 anions, and up to as many empty ones that are spread over fewer than ten atoms. The optical permittivity is from r²SCAN in VASP.", "check_against_measurements": {"summary": "This method failed its check, against internal photoemission from one group on 12 channels and photoemission from seven groups on silicon. Between channels, a change in the insulator's conduction edge over the channel's valence edge was 0.68 eV off (root mean square), where 0.5 was allowed and predicting no change gives 0.70. A change of insulator was 0.69 eV off for electrons, against 0.64, and 0.87 for holes, against 0.92. Without silica, both were about twice as far off as predicting no change. Against internal photoemission, the conduction edges of insulators other than silica lay 0.5 eV too low on silicon, on average, and 0.5 eV too high on germanium. Barriers for holes were 0.7 eV too high on average, and Al₂O₃'s and HfO₂'s on silicon 0.9 to 2.3 eV too high. Nine of the alloy channels weren't compared, SiGe among them. The channel's gap, which the barrier for electrons subtracts, is unchecked, as are the density, the permittivity and the bonds.", "properties": {}}, "known_limit": "Where our DFT code holds a lanthanide's 4f shell in the core, it uses pslibrary's PAW files with an added f projector. That projector was set by agreement with VASP, so a repeat in VASP isn't wholly independent.", "caveats": ["The learned potential treated Dy as Y. DFT has Dy with its 4f shell in the core, so the edges leave out any 4f levels.", "By our own rule, a cell is partly crystallised if its cations' strongest Bragg peak is over half a perfect crystal's. Glassy ones have 0.15 to 0.4 of it, and some lie between.", "The hybrid's gaps of these glasses can miss those of real films by about 2 eV either way. Silica's is 9.9 eV against a measured 8.9 (Afanas'ev and Stesmans, 2000)."], "quench_ps": 14.1, "partly_crystallised": false, "density_g_cm3": 5.855, "optical_permittivity_zz": 4.441, "gap_ev": {"r2scan": 4.201, "hse06": 5.264, "dielectric_dependent_pbe0": 5.792, "dielectric_dependent_pbe0_with_vibrations": 5.164}, "cations": {"Dy": {"anions_around": 7.167, "median_bond_angstrom": 2.322}, "Zr": {"anions_around": 6.292, "median_bond_angstrom": 2.112}}, "largest_force_left_ev_angstrom": 0.048, "structure_from_learned_potential": {"lattice_angstrom": [[10.511, 0.0, 0.0], [0.0, 10.511, 0.0], [0.0, 0.0, 10.511]], "sites_fractional": [["O", 0.2938, 0.6723, 0.9165], ["O", 0.5201, 0.1622, 0.6671], ["O", 0.025, 0.3421, 0.7903], ["Zr", 0.0892, 0.8499, 0.6598], ["O", 0.7505, 0.739, 0.1367], ["Zr", 0.6922, 0.2076, 0.1957], ["O", 0.0393, 0.046, 0.3149], ["O", 0.7121, 0.5182, 0.3127], ["O", 0.6102, 0.3024, 0.3458], ["Zr", 0.6561, 0.5583, 0.1325], ["O", 0.0157, 0.145, 0.5649], ["O", 0.121, 0.6953, 0.3498], ["O", 0.0236, 0.5691, 0.9121], ["Zr", 0.7917, 0.3802, 0.4321], ["O", 0.3615, 0.8774, 0.3432], ["Zr", 0.1872, 0.1144, 0.4554], ["O", 0.3883, 0.0106, 0.5431], ["O", 0.7919, 0.6625, 0.7503], ["Zr", 0.029, 0.8517, 0.3058], ["Zr", 0.6912, 0.241, 0.737], ["O", 0.54, 0.37, 0.8049], ["O", 0.2414, 0.1897, 0.6334], ["O", 0.6412, 0.0461, 0.3643], ["O", 0.5109, 0.1478, 0.1306], ["O", 0.853, 0.8664, 0.3598], ["Zr", 0.3079, 0.6985, 0.2639], ["O", 0.0175, 0.8185, 0.849], ["Dy", 0.8595, 0.0636, 0.453], ["O", 0.4777, 0.6373, 0.1712], ["O", 0.8561, 0.2387, 0.3144], ["O", 0.144, 0.2758, 0.3528], ["Zr", 0.45, 0.7683, 0.9997], ["O", 0.3623, 0.1383, 0.3488], ["Zr", 0.5193, 0.1706, 0.4647], ["O", 0.1746, 0.9996, 0.7648], ["O", 0.361, 0.643, 0.4419], ["O", 0.3589, 0.3813, 0.0577], ["O", 0.4802, 0.6019, 0.6629], ["Zr", 0.2207, 0.4962, 0.0082], ["O", 0.3034, 0.8087, 0.6668], ["O", 0.0985, 0.6607, 0.651], ["Zr", 0.8208, 0.0637, 0.9634], ["Zr", 0.4815, 0.2692, 0.9836], ["Zr", 0.0474, 0.1604, 0.751], ["O", 0.8247, 0.5431, 0.0335], ["O", 0.958, 0.4577, 0.4897], ["O", 0.3599, 0.1872, 0.8512], ["Dy", 0.538, 0.5298, 0.4501], ["Zr", 0.4415, 0.8247, 0.5151], ["O", 0.7866, 0.4055, 0.8042], ["Zr", 0.2845, 0.6155, 0.7136], ["Zr", 0.382, 0.0132, 0.1975], ["Dy", 0.1628, 0.9223, 0.9713], ["O", 0.3942, 0.9218, 0.8996], ["O", 0.2388, 0.462, 0.596], ["Zr", 0.3778, 0.0265, 0.7389], ["O", 0.4507, 0.3497, 0.5214], ["Dy", 0.9519, 0.5189, 0.6897], ["Zr", 0.6301, 0.5407, 0.7697], ["O", 0.5773, 0.884, 0.6662], ["Zr", 0.9056, 0.7239, 0.9827], ["Dy", 0.1518, 0.4774, 0.408], ["Zr", 0.6779, 0.8653, 0.2615], ["Zr", 0.3603, 0.3286, 0.6919], ["O", 0.8533, 0.2437, 0.0637], ["O", 0.8506, 0.125, 0.7683], ["O", 0.5947, 0.7617, 0.4112], ["Zr", 0.9206, 0.3961, 0.9601], ["O", 0.291, 0.4526, 0.8252], ["Zr", 0.7525, 0.8468, 0.7227], ["O", 0.895, 0.903, 0.6166], ["O", 0.1276, 0.9203, 0.486], ["O", 0.6962, 0.4766, 0.5812], ["O", 0.7789, 0.878, 0.9092], ["Dy", 0.055, 0.1962, 0.1718], ["O", 0.2211, 0.5416, 0.1966], ["O", 0.6305, 0.3692, 0.0839], ["O", 0.2225, 0.0718, 0.1153], ["O", 0.5833, 0.6362, 0.933], ["O", 0.0838, 0.3658, 0.0558], ["O", 0.5304, 0.892, 0.1341], ["O", 0.7387, 0.2188, 0.5475], ["O", 0.6534, 0.1536, 0.9078], ["O", 0.0157, 0.0867, 0.9512], ["O", 0.0148, 0.8197, 0.1087], ["O", 0.2914, 0.827, 0.1169], ["O", 0.766, 0.0258, 0.1467]]}, "structure_after_r2scan": {"lattice_angstrom": [[10.289, -0.05, -0.038], [-0.05, 10.677, 0.163], [-0.038, 0.163, 10.526]], "sites_fractional": [["O", 0.3023, 0.6691, 0.9139], ["O", 0.519, 0.167, 0.6648], ["O", 0.0211, 0.347, 0.783], ["Zr", 0.0848, 0.847, 0.6651], ["O", 0.7492, 0.7348, 0.1416], ["Zr", 0.6979, 0.2038, 0.1878], ["O", 0.0414, 0.045, 0.318], ["O", 0.7041, 0.517, 0.3191], ["O", 0.6146, 0.2918, 0.3352], ["Zr", 0.6525, 0.5528, 0.1351], ["O", 0.015, 0.1403, 0.5645], ["O", 0.1198, 0.692, 0.3475], ["O", 0.0334, 0.5728, 0.9311], ["Zr", 0.7882, 0.3708, 0.4254], ["O", 0.3495, 0.8794, 0.3438], ["Zr", 0.1876, 0.11, 0.4582], ["O", 0.3753, 0.0157, 0.5437], ["O", 0.7848, 0.6639, 0.743], ["Zr", 0.0341, 0.8523, 0.3086], ["Zr", 0.6934, 0.2493, 0.7303], ["O", 0.5377, 0.369, 0.8017], ["O", 0.2386, 0.197, 0.6321], ["O", 0.6399, 0.0399, 0.3651], ["O", 0.5126, 0.1449, 0.1245], ["O", 0.8558, 0.8632, 0.3635], ["Zr", 0.3075, 0.6981, 0.2664], ["O", 0.0141, 0.818, 0.8525], ["Dy", 0.8596, 0.058, 0.4515], ["O", 0.4778, 0.6398, 0.1739], ["O", 0.8617, 0.2368, 0.3102], ["O", 0.1478, 0.2717, 0.3513], ["Zr", 0.4499, 0.7706, 0.002], ["O", 0.3646, 0.1373, 0.3431], ["Zr", 0.5212, 0.1725, 0.4604], ["O", 0.1752, 0.9976, 0.7598], ["O", 0.362, 0.6494, 0.4477], ["O", 0.3743, 0.3897, 0.0592], ["O", 0.4872, 0.6016, 0.6677], ["Zr", 0.2282, 0.499, 0.011], ["O", 0.2991, 0.8027, 0.6662], ["O", 0.088, 0.6582, 0.6598], ["Zr", 0.8212, 0.0652, 0.9581], ["Zr", 0.4809, 0.2696, 0.9794], ["Zr", 0.052, 0.1664, 0.749], ["O", 0.8234, 0.5435, 0.0357], ["O", 0.9584, 0.452, 0.479], ["O", 0.3561, 0.1873, 0.8512], ["Dy", 0.5449, 0.5445, 0.4649], ["Zr", 0.4322, 0.8316, 0.5166], ["O", 0.7855, 0.4101, 0.8127], ["Zr", 0.2793, 0.6123, 0.7128], ["Zr", 0.3826, 0.0138, 0.1982], ["Dy", 0.1621, 0.9256, 0.9697], ["O", 0.3932, 0.9244, 0.9019], ["O", 0.2419, 0.4659, 0.592], ["Zr", 0.3822, 0.0306, 0.7403], ["O", 0.4568, 0.3541, 0.5151], ["Dy", 0.9343, 0.5137, 0.672], ["Zr", 0.6302, 0.5411, 0.7859], ["O", 0.5635, 0.8946, 0.6709], ["Zr", 0.906, 0.7241, 0.9916], ["Dy", 0.1549, 0.4684, 0.402], ["Zr", 0.6796, 0.8628, 0.2631], ["Zr", 0.3604, 0.3324, 0.687], ["O", 0.8614, 0.2411, 0.0574], ["O", 0.8501, 0.1333, 0.7651], ["O", 0.5938, 0.7668, 0.42], ["Zr", 0.9282, 0.4039, 0.9595], ["O", 0.288, 0.4504, 0.8241], ["Zr", 0.7428, 0.847, 0.7249], ["O", 0.8871, 0.9075, 0.6212], ["O", 0.1223, 0.9154, 0.4896], ["O", 0.7103, 0.4621, 0.5882], ["O", 0.7733, 0.8806, 0.908], ["Dy", 0.0567, 0.1951, 0.1724], ["O", 0.2249, 0.539, 0.2009], ["O", 0.6373, 0.3673, 0.0818], ["O", 0.2201, 0.0678, 0.115], ["O", 0.5836, 0.6365, 0.9397], ["O", 0.0956, 0.3596, 0.0503], ["O", 0.5291, 0.8915, 0.1384], ["O", 0.7357, 0.2126, 0.5422], ["O", 0.6536, 0.1603, 0.9044], ["O", 0.0194, 0.0861, 0.9418], ["O", 0.0136, 0.8246, 0.1109], ["O", 0.289, 0.8221, 0.1148], ["O", 0.7705, 0.024, 0.1442]]}, "run_times": ["r²SCAN and HSE06 on the channel's crystal in our DFT code (8 atoms): 279 s on 16 vCPUs (AMD EPYC).", "melt, quench and vibrations of the glass with PET-MAD, 6 runs (87 atoms): 857 to 2,019 s each on 4 vCPUs (AMD EPYC, Intel Xeon).", "r²SCAN relaxation of the glass in our DFT code, 6 runs (87 atoms): 115 to 360 s each on 16 vCPUs (AMD EPYC, Intel Xeon).", "levels of the glass in our DFT code, once with HSE06 and twice with dielectric-dependent PBE0, 6 runs (87 atoms): 137 to 393 s each on 16 vCPUs (AMD EPYC, Intel Xeon).", "melt and quench of the insulator on the channel with PET-MAD, 10 runs (245 atoms): 745 to 2,674 s each on 16 vCPUs (AMD EPYC, Intel Xeon).", "r²SCAN relaxation of the stack in our DFT code, 10 runs (245 atoms): 249 to 800 s each on 16 vCPUs (AMD EPYC, Intel Xeon)."]}